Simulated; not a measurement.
{"formula": "Y3Cu4Sn2Si2", "space_group": "Immm", "property": "electric field gradients and quadrupole couplings", "method": {"name": "r²SCAN", "program": "dft", "known_error": "In our tests on 74 crystals, 83 quadrupole couplings of various elements lay typically 10% from the measured ones, and within 25% four times in five, though small ones can be far off."}, "notes": ["The gradients are for atoms at rest. Vzz is the tensor's principal value of largest size. A coupling is the size of eQVzz/h, for the isotope's tabulated quadrupole moment Q (Stone, IAEA, INDC(NDS)-0833, 2021). A site's number counts its element's sites in the structure's order.", "Spin–orbit coupling is left out, which can move the gradients at and beside Sn. In our tests it moved some heavy elements' by next to nothing, and Bi's in Bi₂Se₃ by over half."], "caution": "Some of these results are doubtful; see the notes after them.", "structure": {"cell": {"a": 4.318, "b": 6.625, "c": 14.322}, "sites": [["Y", "2a", 0, 0, 0], ["Y", "4j", 0.5, 0, 0.3747], ["Cu", "8l", 0, 0.3122, 0.3471], ["Sn", "4i", 0, 0, 0.2181], ["Si", "4h", 0, 0.1816, 0.5]], "relaxed_in": "r²SCAN", "starting_structure": "a calculated one from the Open Quantum Materials Database"}, "values": {"sites": {"Y1": {"Vzz_1e21_V_per_m2": 3.0, "asymmetry": 0.74}, "Y2": {"Vzz_1e21_V_per_m2": -2.2, "asymmetry": 0.12}, "Cu": {"Vzz_1e21_V_per_m2": -2.33, "asymmetry": 0.14, "Vzz_axis": "at 39° to its shortest bond (to Si)", "isotope": "63Cu", "quadrupole_coupling_size_MHz": 12.4, "highest_NQR_line_MHz": 6.22}, "Sn": {"Vzz_1e21_V_per_m2": 10.9, "asymmetry": 0.59}, "Si": {"Vzz_1e21_V_per_m2": 1.8, "asymmetry": 0.11}}}, "ground_state": {"method": "r²SCAN", "program": "dft", "energy_above_hull_meV_per_atom": 17, "magnetic_order": "none"}, "notes_on_the_results": {"notes": ["Among the atoms of Cu, Vzz lies along 2 different directions.", "By Löwdin's projections, Cu's d orbitals hold 9.73 electrons, and dxy + dx²−y² − (dxz + dyz)/2 − dz² is +0.02, with z along the axis of Vzz. These counts move charge from anions to cations, so they compare only between sites with like neighbours, and to about 0.03 electron. A positive imbalance makes Vzz more positive, but uneven p orbitals, which aren't counted, often outweigh it.", "At Y1, Y2, Sn and Si, a coarser mesh of k-points may change the gradient by up to a quarter, or by 0.04 × 10²¹ V/m² where it is small."]}, "run_times": {"this_property": ["r²SCAN single point with electric field gradients, 2 runs (11 atoms): 12 s (480 k-points) and 21 s (1,024 k-points) on 16 vCPUs (AMD EPYC).", "r²SCAN single point (11 atoms, 480 k-points): 14 s on 16 vCPUs (AMD EPYC).", "Together these used 13 vCPU-minutes."]}}